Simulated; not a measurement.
{"formula": "CoZr6Cl15", "space_group": "Im-3m", "property": "infrared spectrum", "method": {"name": "r²SCAN, from the harmonic vibrations at Γ and the Born charges", "program": "dft", "known_error": "In our tests of r²SCAN on 200 measured infrared and Raman lines of 41 crystals, half of the frequencies were within 1.6% and nine in ten within 7%, soft ones worst, but no intensity was compared with a measurement."}, "notes": ["Only a few kinds of bond are examined in naming a mode's motion, so it may also stretch others.", "The lines are at their harmonic, transverse frequencies. Stability away from Γ wasn't calculated. Intensities are areas, averaged over directions and for a mole of the formula as it's written. A relative one has the largest as 100, and is null where symmetry forbids the line. Only the main shares of the kinetic energy are given.", "The remaining notes are on the crystal's structure and ground state.", "The gap of a halide in r²SCAN is typically 25 to 35% too narrow, by our tests."], "structure": {"cell": {"a": 10.266}, "sites": [["Co", "2a", 0, 0, 0], ["Zr", "12e", 0.2392, 0, 0], ["Cl", "6b", 0, 0.5, 0.5], ["Cl", "24h", 0, 0.2476, 0.2476]], "relaxed_in": "r²SCAN", "starting_structure": "a calculated one from the Materials Project"}, "values": {"infrared_active_lines": 7, "strongest_line_cm-1": 184, "its_intensity_km_per_mol": 3814, "total_intensity_km_per_mol": 6564, "highest_polar_longitudinal_frequency_cm-1": 345, "lines": [{"frequency_cm-1": 58, "symmetry": "T1g", "relative_intensity": null, "raman_active": false, "kinetic_energy": "Cl 61%, Zr 39%"}, {"frequency_cm-1": 92, "symmetry": "T2u", "relative_intensity": null, "raman_active": false, "kinetic_energy": "Cl 93%"}, {"frequency_cm-1": 96, "symmetry": "T1g", "relative_intensity": null, "raman_active": false, "kinetic_energy": "Cl 68%, Zr 32%"}, {"frequency_cm-1": 100, "symmetry": "T1u", "relative_intensity": 2, "raman_active": false, "kinetic_energy": "Cl 99%"}, {"frequency_cm-1": 106, "symmetry": "Eu", "relative_intensity": null, "raman_active": false, "kinetic_energy": "Cl 100%"}, {"frequency_cm-1": 115, "symmetry": "T1u", "relative_intensity": 6, "raman_active": false, "kinetic_energy": "Cl 80%, Zr 16%"}, {"frequency_cm-1": 129, "symmetry": "T2u", "relative_intensity": null, "raman_active": false, "kinetic_energy": "Cl 51%, Zr 49%"}, {"frequency_cm-1": 134, "symmetry": "T2g", "relative_intensity": null, "raman_active": true, "kinetic_energy": "Cl 82%, Zr 18%"}, {"frequency_cm-1": 142, "symmetry": "A2u", "relative_intensity": null, "raman_active": false, "kinetic_energy": "Cl 100%"}, {"frequency_cm-1": 147, "symmetry": "T2g", "relative_intensity": null, "raman_active": true, "kinetic_energy": "Cl 61%, Zr 39%"}, {"frequency_cm-1": 181, "symmetry": "T1u", "relative_intensity": 0, "raman_active": false, "kinetic_energy": "Zr 70%, Cl 27%"}, {"frequency_cm-1": 184, "symmetry": "T1u", "relative_intensity": 100, "raman_active": false, "kinetic_energy": "Cl 84%, Zr 15%", "motion": "stretches Zr–Cl"}, {"frequency_cm-1": 190, "symmetry": "Eg", "relative_intensity": null, "raman_active": true, "kinetic_energy": "Zr 86%"}, {"frequency_cm-1": 198, "symmetry": "A2g", "relative_intensity": null, "raman_active": false, "kinetic_energy": "Cl 100%", "motion": "stretches Zr–Cl"}, {"frequency_cm-1": 222, "symmetry": "T2u", "relative_intensity": null, "raman_active": false, "kinetic_energy": "Cl 81%, Zr 19%", "motion": "stretches Zr–Cl"}, {"frequency_cm-1": 223, "symmetry": "T1g", "relative_intensity": null, "raman_active": false, "kinetic_energy": "Cl 71%, Zr 29%", "motion": "stretches Zr–Cl"}, {"frequency_cm-1": 236, "symmetry": "T1u", "relative_intensity": 7, "raman_active": false, "kinetic_energy": "Cl 66%, Zr 17%, Co 17%", "motion": "stretches Zr–Cl"}, {"frequency_cm-1": 239, "symmetry": "A1g", "relative_intensity": null, "raman_active": true, "kinetic_energy": "Zr 70%, Cl 30%"}, {"frequency_cm-1": 241, "symmetry": "Eg", "relative_intensity": null, "raman_active": true, "kinetic_energy": "Cl 88%", "motion": "stretches Zr–Cl"}, {"frequency_cm-1": 272, "symmetry": "Eg", "relative_intensity": null, "raman_active": true, "kinetic_energy": "Cl 98%", "motion": "stretches Zr–Cl"}, {"frequency_cm-1": 292, "symmetry": "T1u", "relative_intensity": 33, "raman_active": false, "kinetic_energy": "Cl 77%, Zr 22%", "motion": "stretches Zr–Cl"}, {"frequency_cm-1": 293, "symmetry": "T2u", "relative_intensity": null, "raman_active": false, "kinetic_energy": "Cl 76%, Zr 24%", "motion": "stretches Zr–Cl"}, {"frequency_cm-1": 312, "symmetry": "A1g", "relative_intensity": null, "raman_active": true, "kinetic_energy": "Cl 70%, Zr 30%", "motion": "stretches Zr–Cl"}, {"frequency_cm-1": 319, "symmetry": "T2g", "relative_intensity": null, "raman_active": true, "kinetic_energy": "Cl 57%, Zr 43%", "motion": "stretches Zr–Cl"}, {"frequency_cm-1": 322, "symmetry": "T1u", "relative_intensity": 24, "raman_active": false, "kinetic_energy": "Co 70%, Cl 20%"}]}, "ground_state": {"method": "r²SCAN", "program": "dft", "energy_above_hull_meV_per_atom": 0, "magnetic_order": "none"}, "notes_on_the_results": {"notes": ["By symmetry, the optical modes are 2A1g + 3Eg + 3T2g, seen in Raman spectra alone; 7T1u, seen in infrared spectra alone; and A2g + A2u + Eu + 3T1g + 4T2u, seen in neither.", "The Born charges, as means over directions and each element's atoms, are −4.17 for Co, 3.59 for Zr and −1.16 for Cl. A line's dipole needn't follow from the mean Born charges, since their principal values run from 2.98 to 4.83 for Zr and from −4.83 to −0.35 for Cl. A flat surface's strongest phonon polariton, at which the permittivity is −1, lies at 338 cm⁻¹, and most of its motion is that of lines of higher frequency than the one at 184 cm⁻¹."]}, "run_times": {"this_property": ["r²SCAN DFPT Γ-point phonons, permittivity and Born charges with their ground state (22 atoms, 4×4×4 k-mesh, further k-points of its own for the field's response): 95 s on 16 vCPUs (AMD EPYC)."]}}